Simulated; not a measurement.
{"formula": "Al17O21N3", "space_group": "P1", "property": "Raman spectrum", "method": {"name": "harmonic modes at Γ, from force constants, Born charges and Raman tensors by perturbation theory in r²SCAN, with Placzek's formula for a powder's areas at 532 nm and 300 K, off resonance", "program": "The DFT code for the Raman tensors for the vibrations, the Born charges and the permittivity for the crystal's structure, with our own scripts for the modes, their symmetries and their areas", "known_error": "In our tests on 40 insulators, half of 110 measured Raman lines were met within 1.4%, and nine in ten within 7%; the line of largest area was the one that is measured strongest in 8 of 10 crystals (whose spectra we took from memory), and no efficiency was set against a measured one."}, "notes": ["Strongest means of largest area. Widths aren't calculated, and a narrow line may stand taller.", "Only a few kinds of bond are examined in naming a mode's motion, so it may also stretch others.", "Stability away from Γ wasn't calculated.", "The remaining notes are on the crystal's structure and ground state.", "The gap in r²SCAN is typically 20 to 30% too narrow, by our tests."], "caution": "Some of these results are doubtful; see the notes after them.", "values": {"lines_allowed_by_symmetry": 120, "strongest_line_cm-1": 220, "strongest_line_percent_of_area": 7, "strongest_line_efficiency_1e-9_per_cm_per_sr": 2.5, "total_efficiency_1e-9_per_cm_per_sr": 37, "lines": [{"frequency_cm-1": 172, "symmetry": "A", "area_percent_of_strongest": 5, "kinetic_energy_and_motion": "Al 56%, O 42%"}, {"frequency_cm-1": 192, "symmetry": "A", "area_percent_of_strongest": 3, "kinetic_energy_and_motion": "Al 61%, O 34%"}, {"frequency_cm-1": 220, "symmetry": "A", "area_percent_of_strongest": 100, "kinetic_energy_and_motion": "Al 67%, O 31%"}, {"frequency_cm-1": 227, "symmetry": "A", "area_percent_of_strongest": 1, "kinetic_energy_and_motion": "Al 75%, O 23%"}, {"frequency_cm-1": 233, "symmetry": "A", "area_percent_of_strongest": 7, "kinetic_energy_and_motion": "Al 62%, O 34%"}, {"frequency_cm-1": 246, "symmetry": "A", "area_percent_of_strongest": 6, "kinetic_energy_and_motion": "Al 68%, O 29%"}, {"frequency_cm-1": 251, "symmetry": "A", "area_percent_of_strongest": 4, "kinetic_energy_and_motion": "Al 73%, O 25%"}, {"frequency_cm-1": 253, "symmetry": "A", "area_percent_of_strongest": 1, "kinetic_energy_and_motion": "Al 73%, O 24%"}, {"frequency_cm-1": 256, "symmetry": "A", "area_percent_of_strongest": 2, "kinetic_energy_and_motion": "Al 79%, O 19%"}, {"frequency_cm-1": 259, "symmetry": "A", "area_percent_of_strongest": "<1", "kinetic_energy_and_motion": "Al 75%, O 20%"}, {"frequency_cm-1": 261, "symmetry": "A", "area_percent_of_strongest": 7, "kinetic_energy_and_motion": "Al 67%, O 25%"}, {"frequency_cm-1": 266, "symmetry": "A", "area_percent_of_strongest": 2, "kinetic_energy_and_motion": "Al 71%, O 26%"}, {"frequency_cm-1": 269, "symmetry": "A", "area_percent_of_strongest": 5, "kinetic_energy_and_motion": "Al 73%, O 22%"}, {"frequency_cm-1": 281, "symmetry": "A", "area_percent_of_strongest": 4, "kinetic_energy_and_motion": "Al 72%, O 27%"}, {"frequency_cm-1": 284, "symmetry": "A", "area_percent_of_strongest": 2, "kinetic_energy_and_motion": "Al 64%, O 33%"}, {"frequency_cm-1": 290, "symmetry": "A", "area_percent_of_strongest": 15, "kinetic_energy_and_motion": "Al 53%, O 45%"}, {"frequency_cm-1": 296, "symmetry": "A", "area_percent_of_strongest": 6, "kinetic_energy_and_motion": "Al 58%, O 37%"}, {"frequency_cm-1": 301, "symmetry": "A", "area_percent_of_strongest": 1, "kinetic_energy_and_motion": "Al 71%, O 28%"}, {"frequency_cm-1": 307, "symmetry": "A", "area_percent_of_strongest": 50, "kinetic_energy_and_motion": "Al 51%, O 47%"}, {"frequency_cm-1": 315, "symmetry": "A", "area_percent_of_strongest": 67, "kinetic_energy_and_motion": "O 52%, Al 45%"}, {"frequency_cm-1": 325, "symmetry": "A", "area_percent_of_strongest": 11, "kinetic_energy_and_motion": "Al 67%, O 31%"}, {"frequency_cm-1": 327, "symmetry": "A", "area_percent_of_strongest": 10, "kinetic_energy_and_motion": "Al 64%, O 34%"}, {"frequency_cm-1": 330, "symmetry": "A", "area_percent_of_strongest": 25, "kinetic_energy_and_motion": "Al 63%, O 35%"}, {"frequency_cm-1": 334, "symmetry": "A", "area_percent_of_strongest": 41, "kinetic_energy_and_motion": "Al 64%, O 34%"}, {"frequency_cm-1": 334, "symmetry": "A", "area_percent_of_strongest": 28, "kinetic_energy_and_motion": "O 51%, Al 48%"}, {"frequency_cm-1": 335, "symmetry": "A", "area_percent_of_strongest": 30, "kinetic_energy_and_motion": "Al 49%, O 47%"}, {"frequency_cm-1": 337, "symmetry": "A", "area_percent_of_strongest": 23, "kinetic_energy_and_motion": "Al 63%, O 35%"}, {"frequency_cm-1": 342, "symmetry": "A", "area_percent_of_strongest": 40, "kinetic_energy_and_motion": "Al 56%, O 41%"}, {"frequency_cm-1": 349, "symmetry": "A", "area_percent_of_strongest": 5, "kinetic_energy_and_motion": "Al 60%, O 34%"}, {"frequency_cm-1": 355, "symmetry": "A", "area_percent_of_strongest": 6, "kinetic_energy_and_motion": "Al 66%, O 32%"}, {"frequency_cm-1": 356, "symmetry": "A", "area_percent_of_strongest": 14, "kinetic_energy_and_motion": "Al 57%, O 42%"}, {"frequency_cm-1": 362, "symmetry": "A", "area_percent_of_strongest": 8, "kinetic_energy_and_motion": "Al 55%, O 44%"}, {"frequency_cm-1": 364, "symmetry": "A", "area_percent_of_strongest": 13, "kinetic_energy_and_motion": "Al 61%, O 36%"}, {"frequency_cm-1": 367, "symmetry": "A", "area_percent_of_strongest": 4, "kinetic_energy_and_motion": "O 49%, Al 48%"}, {"frequency_cm-1": 373, "symmetry": "A", "area_percent_of_strongest": 3, "kinetic_energy_and_motion": "O 57%, Al 40%"}, {"frequency_cm-1": 378, "symmetry": "A", "area_percent_of_strongest": 22, "kinetic_energy_and_motion": "O 73%, Al 26%"}, {"frequency_cm-1": 388, "symmetry": "A", "area_percent_of_strongest": 10, "kinetic_energy_and_motion": "O 62%, Al 37%"}, {"frequency_cm-1": 390, "symmetry": "A", "area_percent_of_strongest": 25, "kinetic_energy_and_motion": "O 59%, Al 37%"}, {"frequency_cm-1": 392, "symmetry": "A", "area_percent_of_strongest": 81, "kinetic_energy_and_motion": "O 57%, Al 38%"}, {"frequency_cm-1": 396, "symmetry": "A", "area_percent_of_strongest": 2, "kinetic_energy_and_motion": "Al 49%, O 49%"}, {"frequency_cm-1": 400, "symmetry": "A", "area_percent_of_strongest": 10, "kinetic_energy_and_motion": "O 78%, Al 21%"}, {"frequency_cm-1": 408, "symmetry": "A", "area_percent_of_strongest": 4, "kinetic_energy_and_motion": "O 51%, Al 46%"}, {"frequency_cm-1": 411, "symmetry": "A", "area_percent_of_strongest": 6, "kinetic_energy_and_motion": "Al 56%, O 40%"}, {"frequency_cm-1": 413, "symmetry": "A", "area_percent_of_strongest": 29, "kinetic_energy_and_motion": "O 50%, Al 47%"}, {"frequency_cm-1": 416, "symmetry": "A", "area_percent_of_strongest": 10, "kinetic_energy_and_motion": "O 60%, Al 39%"}, {"frequency_cm-1": 424, "symmetry": "A", "area_percent_of_strongest": 9, "kinetic_energy_and_motion": "O 72%, Al 26%"}, {"frequency_cm-1": 425, "symmetry": "A", "area_percent_of_strongest": 14, "kinetic_energy_and_motion": "O 60%, Al 38%"}, {"frequency_cm-1": 430, "symmetry": "A", "area_percent_of_strongest": 16, "kinetic_energy_and_motion": "O 64%, Al 31%"}, {"frequency_cm-1": 433, "symmetry": "A", "area_percent_of_strongest": 20, "kinetic_energy_and_motion": "O 76%, Al 20%"}, {"frequency_cm-1": 437, "symmetry": "A", "area_percent_of_strongest": 7, "kinetic_energy_and_motion": "O 75%, Al 22%"}, {"frequency_cm-1": 444, "symmetry": "A", "area_percent_of_strongest": 13, "kinetic_energy_and_motion": "O 67%, Al 27%"}, {"frequency_cm-1": 448, "symmetry": "A", "area_percent_of_strongest": 9, "kinetic_energy_and_motion": "O 53%, Al 41%"}, {"frequency_cm-1": 452, "symmetry": "A", "area_percent_of_strongest": 5, "kinetic_energy_and_motion": "O 60%, Al 36%; stretches Al–O"}, {"frequency_cm-1": 455, "symmetry": "A", "area_percent_of_strongest": 4, "kinetic_energy_and_motion": "O 56%, Al 39%"}, {"frequency_cm-1": 458, "symmetry": "A", "area_percent_of_strongest": 10, "kinetic_energy_and_motion": "O 61%, Al 35%"}, {"frequency_cm-1": 467, "symmetry": "A", "area_percent_of_strongest": 13, "kinetic_energy_and_motion": "O 62%, Al 33%"}, {"frequency_cm-1": 470, "symmetry": "A", "area_percent_of_strongest": 4, "kinetic_energy_and_motion": "O 63%, Al 35%; stretches Al–O"}, {"frequency_cm-1": 481, "symmetry": "A", "area_percent_of_strongest": 6, "kinetic_energy_and_motion": "O 57%, Al 42%; stretches Al–O"}, {"frequency_cm-1": 485, "symmetry": "A", "area_percent_of_strongest": 7, "kinetic_energy_and_motion": "O 60%, Al 38%; stretches Al–O"}, {"frequency_cm-1": 487, "symmetry": "A", "area_percent_of_strongest": 9, "kinetic_energy_and_motion": "O 57%, Al 36%; stretches Al–O"}, {"frequency_cm-1": 491, "symmetry": "A", "area_percent_of_strongest": 8, "kinetic_energy_and_motion": "O 55%, Al 44%; stretches Al–O"}, {"frequency_cm-1": 498, "symmetry": "A", "area_percent_of_strongest": 11, "kinetic_energy_and_motion": "O 71%, Al 28%; stretches Al–O"}, {"frequency_cm-1": 504, "symmetry": "A", "area_percent_of_strongest": 7, "kinetic_energy_and_motion": "O 65%, Al 33%; stretches Al–O"}, {"frequency_cm-1": 508, "symmetry": "A", "area_percent_of_strongest": 5, "kinetic_energy_and_motion": "O 55%, Al 43%"}, {"frequency_cm-1": 513, "symmetry": "A", "area_percent_of_strongest": 5, "kinetic_energy_and_motion": "O 51%, Al 49%; stretches Al–O"}, {"frequency_cm-1": 515, "symmetry": "A", "area_percent_of_strongest": 8, "kinetic_energy_and_motion": "O 53%, Al 45%"}, {"frequency_cm-1": 524, "symmetry": "A", "area_percent_of_strongest": 7, "kinetic_energy_and_motion": "O 67%, Al 30%"}, {"frequency_cm-1": 527, "symmetry": "A", "area_percent_of_strongest": 7, "kinetic_energy_and_motion": "O 66%, Al 31%"}, {"frequency_cm-1": 535, "symmetry": "A", "area_percent_of_strongest": 7, "kinetic_energy_and_motion": "O 63%, Al 33%"}, {"frequency_cm-1": 537, "symmetry": "A", "area_percent_of_strongest": 4, "kinetic_energy_and_motion": "O 61%, Al 38%; stretches Al–O"}, {"frequency_cm-1": 542, "symmetry": "A", "area_percent_of_strongest": 5, "kinetic_energy_and_motion": "O 59%, Al 37%; stretches Al–O"}, {"frequency_cm-1": 550, "symmetry": "A", "area_percent_of_strongest": 4, "kinetic_energy_and_motion": "O 67%, Al 31%; stretches Al–O"}, {"frequency_cm-1": 557, "symmetry": "A", "area_percent_of_strongest": 4, "kinetic_energy_and_motion": "O 58%, Al 40%; stretches Al–O"}, {"frequency_cm-1": 566, "symmetry": "A", "area_percent_of_strongest": 8, "kinetic_energy_and_motion": "O 60%, Al 38%; stretches Al–O"}, {"frequency_cm-1": 573, "symmetry": "A", "area_percent_of_strongest": 6, "kinetic_energy_and_motion": "O 59%, Al 40%"}, {"frequency_cm-1": 575, "symmetry": "A", "area_percent_of_strongest": 5, "kinetic_energy_and_motion": "O 62%, Al 38%; stretches Al–O"}, {"frequency_cm-1": 579, "symmetry": "A", "area_percent_of_strongest": 14, "kinetic_energy_and_motion": "O 61%, Al 36%; stretches Al–O"}, {"frequency_cm-1": 582, "symmetry": "A", "area_percent_of_strongest": 9, "kinetic_energy_and_motion": "O 54%, Al 42%"}, {"frequency_cm-1": 586, "symmetry": "A", "area_percent_of_strongest": 12, "kinetic_energy_and_motion": "O 54%, Al 39%; stretches Al–O"}, {"frequency_cm-1": 597, "symmetry": "A", "area_percent_of_strongest": 8, "kinetic_energy_and_motion": "O 60%, Al 38%; stretches Al–O"}, {"frequency_cm-1": 599, "symmetry": "A", "area_percent_of_strongest": 9, "kinetic_energy_and_motion": "O 66%, Al 31%; stretches Al–O"}, {"frequency_cm-1": 606, "symmetry": "A", "area_percent_of_strongest": 5, "kinetic_energy_and_motion": "O 72%, Al 27%; stretches Al–O"}, {"frequency_cm-1": 615, "symmetry": "A", "area_percent_of_strongest": 8, "kinetic_energy_and_motion": "Al 54%, O 43%; stretches Al–O"}, {"frequency_cm-1": 617, "symmetry": "A", "area_percent_of_strongest": 18, "kinetic_energy_and_motion": "O 55%, Al 40%; stretches Al–O"}, {"frequency_cm-1": 621, "symmetry": "A", "area_percent_of_strongest": 8, "kinetic_energy_and_motion": "Al 50%, O 47%; stretches Al–O"}, {"frequency_cm-1": 622, "symmetry": "A", "area_percent_of_strongest": 10, "kinetic_energy_and_motion": "O 57%, Al 39%; stretches Al–O"}, {"frequency_cm-1": 626, "symmetry": "A", "area_percent_of_strongest": 15, "kinetic_energy_and_motion": "O 65%, Al 33%; stretches Al–O"}, {"frequency_cm-1": 629, "symmetry": "A", "area_percent_of_strongest": 8, "kinetic_energy_and_motion": "O 55%, Al 39%; stretches Al–O"}, {"frequency_cm-1": 632, "symmetry": "A", "area_percent_of_strongest": 6, "kinetic_energy_and_motion": "O 63%, Al 35%; stretches Al–O"}, {"frequency_cm-1": 635, "symmetry": "A", "area_percent_of_strongest": 8, "kinetic_energy_and_motion": "O 64%, Al 34%; stretches Al–O"}, {"frequency_cm-1": 641, "symmetry": "A", "area_percent_of_strongest": 17, "kinetic_energy_and_motion": "O 68%, Al 23%; stretches Al–O"}, {"frequency_cm-1": 641, "symmetry": "A", "area_percent_of_strongest": 9, "kinetic_energy_and_motion": "O 70%, Al 28%; stretches Al–O"}, {"frequency_cm-1": 646, "symmetry": "A", "area_percent_of_strongest": 5, "kinetic_energy_and_motion": "O 55%, Al 42%; stretches Al–O"}, {"frequency_cm-1": 653, "symmetry": "A", "area_percent_of_strongest": 3, "kinetic_energy_and_motion": "O 76%, Al 20%; stretches Al–O"}, {"frequency_cm-1": 660, "symmetry": "A", "area_percent_of_strongest": 2, "kinetic_energy_and_motion": "Al 60%, O 36%; stretches Al–O"}, {"frequency_cm-1": 665, "symmetry": "A", "area_percent_of_strongest": 5, "kinetic_energy_and_motion": "O 75%, Al 23%; stretches Al–O"}, {"frequency_cm-1": 668, "symmetry": "A", "area_percent_of_strongest": 4, "kinetic_energy_and_motion": "Al 53%, O 37%; stretches Al–O"}, {"frequency_cm-1": 671, "symmetry": "A", "area_percent_of_strongest": 7, "kinetic_energy_and_motion": "O 65%, Al 20%; stretches Al–O"}, {"frequency_cm-1": 686, "symmetry": "A", "area_percent_of_strongest": 12, "kinetic_energy_and_motion": "O 70%, Al 23%; stretches Al–O"}, {"frequency_cm-1": 694, "symmetry": "A", "area_percent_of_strongest": 5, "kinetic_energy_and_motion": "O 55%, Al 23%, N 22%; stretches Al–O"}, {"frequency_cm-1": 697, "symmetry": "A", "area_percent_of_strongest": 7, "kinetic_energy_and_motion": "O 51%, N 31%, Al 18%; stretches Al–O"}, {"frequency_cm-1": 704, "symmetry": "A", "area_percent_of_strongest": 9, "kinetic_energy_and_motion": "O 57%, N 25%, Al 18%; stretches Al–O"}, {"frequency_cm-1": 712, "symmetry": "A", "area_percent_of_strongest": 15, "kinetic_energy_and_motion": "O 54%, N 32%"}, {"frequency_cm-1": 718, "symmetry": "A", "area_percent_of_strongest": 12, "kinetic_energy_and_motion": "N 43%, O 42%"}, {"frequency_cm-1": 724, "symmetry": "A", "area_percent_of_strongest": 14, "kinetic_energy_and_motion": "O 41%, N 41%, Al 18%"}, {"frequency_cm-1": 733, "symmetry": "A", "area_percent_of_strongest": 16, "kinetic_energy_and_motion": "O 40%, N 37%, Al 23%"}, {"frequency_cm-1": 743, "symmetry": "A", "area_percent_of_strongest": 14, "kinetic_energy_and_motion": "O 54%, N 28%, Al 17%; stretches Al–O"}, {"frequency_cm-1": 752, "symmetry": "A", "area_percent_of_strongest": 16, "kinetic_energy_and_motion": "O 71%, Al 18%; stretches Al–O"}, {"frequency_cm-1": 775, "symmetry": "A", "area_percent_of_strongest": 15, "kinetic_energy_and_motion": "O 68%, N 16%, Al 15%; stretches Al–O"}, {"frequency_cm-1": 785, "symmetry": "A", "area_percent_of_strongest": 15, "kinetic_energy_and_motion": "O 70%, Al 29%; stretches Al–O"}, {"frequency_cm-1": 789, "symmetry": "A", "area_percent_of_strongest": 5, "kinetic_energy_and_motion": "O 59%, Al 29%; stretches Al–O"}, {"frequency_cm-1": 789, "symmetry": "A", "area_percent_of_strongest": 11, "kinetic_energy_and_motion": "O 71%, Al 28%; stretches Al–O"}, {"frequency_cm-1": 806, "symmetry": "A", "area_percent_of_strongest": 10, "kinetic_energy_and_motion": "O 64%, Al 27%; stretches Al–O"}, {"frequency_cm-1": 828, "symmetry": "A", "area_percent_of_strongest": 8, "kinetic_energy_and_motion": "O 40%, Al 37%, N 23%; stretches Al–O"}, {"frequency_cm-1": 832, "symmetry": "A", "area_percent_of_strongest": 5, "kinetic_energy_and_motion": "O 65%, Al 26%; stretches Al–O"}, {"frequency_cm-1": 848, "symmetry": "A", "area_percent_of_strongest": 62, "kinetic_energy_and_motion": "O 77%; stretches Al–O"}, {"frequency_cm-1": 878, "symmetry": "A", "area_percent_of_strongest": 11, "kinetic_energy_and_motion": "O 63%, Al 26%; stretches Al–O"}, {"frequency_cm-1": 890, "symmetry": "A", "area_percent_of_strongest": 7, "kinetic_energy_and_motion": "N 66%, O 19%; stretches Al–N"}, {"frequency_cm-1": 910, "symmetry": "A", "area_percent_of_strongest": 23, "kinetic_energy_and_motion": "N 68%, O 18%; stretches Al–N"}, {"frequency_cm-1": 924, "symmetry": "A", "area_percent_of_strongest": 3, "kinetic_energy_and_motion": "N 70%, Al 15%; stretches Al–N"}], "optical_modes_by_where_symmetry_allows_them": {"Raman and infrared": "120A"}, "mean_electronic_permittivity": 3.18}, "structure": {"cell": {"a": 5.656, "b": 7.923, "c": 9.643, "alpha": 66.24, "beta": 73, "gamma": 89.6}, "sites": [["Al", "1a", 0, 0, 0], ["Al", "1a", 0.0035, 0.9971, 0.5058], ["Al", "1a", 0.0824, 0.7012, 0.8335], ["Al", "1a", 0.1705, 0.1707, 0.6706], ["Al", "1a", 0.1809, 0.6571, 0.1637], ["Al", "1a", 0.2632, 0.6252, 0.5082], ["Al", "1a", 0.3358, 0.3366, 0.8489], ["Al", "1a", 0.3517, 0.3309, 0.3306], ["Al", "1a", 0.419, 0.0327, 0.1677], ["Al", "1a", 0.5026, 0.9963, 0.5072], ["Al", "1a", 0.5951, 0.9652, 0.8413], ["Al", "1a", 0.6521, 0.6619, 0.6833], ["Al", "1a", 0.6692, 0.6589, 0.1627], ["Al", "1a", 0.744, 0.3687, 0.505], ["Al", "1a", 0.8243, 0.3295, 0.8465], ["Al", "1a", 0.8287, 0.8228, 0.3447], ["Al", "1a", 0.9233, 0.294, 0.1779], ["O", "1a", 0.0096, 0.2475, 0.0021], ["O", "1a", 0.0145, 0.2391, 0.5029], ["O", "1a", 0.1456, 0.904, 0.1723], ["O", "1a", 0.1682, 0.4164, 0.1891], ["O", "1a", 0.1678, 0.4046, 0.6833], ["O", "1a", 0.1694, 0.9242, 0.6612], ["O", "1a", 0.3206, 0.089, 0.843], ["O", "1a", 0.3272, 0.0814, 0.3427], ["O", "1a", 0.338, 0.5754, 0.8327], ["O", "1a", 0.3429, 0.5828, 0.3256], ["O", "1a", 0.4944, 0.7577, 0.0202], ["O", "1a", 0.504, 0.2407, 0.9958], ["O", "1a", 0.6619, 0.4175, 0.6837], ["O", "1a", 0.6679, 0.4205, 0.1813], ["O", "1a", 0.6804, 0.9111, 0.6662], ["O", "1a", 0.6897, 0.9046, 0.1726], ["O", "1a", 0.8415, 0.0676, 0.3468], ["O", "1a", 0.8399, 0.5764, 0.8219], ["O", "1a", 0.8477, 0.5951, 0.326], ["O", "1a", 0.9982, 0.7589, 0.5003], ["O", "1a", 1.0001, 0.7455, 0.0138], ["N", "1a", 0.4823, 0.2355, 0.5063], ["N", "1a", 0.5239, 0.7585, 0.506], ["N", "1a", 0.8615, 0.0944, 0.8359]], "relaxed_in": "r²SCAN", "starting_structure": "a calculated one from the Materials Project"}, "ground_state": {"method": "r²SCAN", "program": "dft", "energy_above_hull_meV_per_atom": 52, "magnetic_order": "none"}, "notes_on_the_results": {"notes": ["The line at 392 cm⁻¹ is 81% as strong as the strongest, so a small error could make them change places.", "In the vibration at 220 cm⁻¹, with the largest move of an atom taken as 0.1 Å, the first-order changes of length include −0.03 to +0.06 Å for Al–O (1.74 to 2.03 Å long, and changing most at 1.99) and 0.00 to +0.02 Å for Al–N (1.80 to 1.92 Å long, and changing most at 1.89).", "Polar modes are given at their transverse frequencies, with only the Raman area that is scattered within about 15 cm⁻¹ of those. Their longitudinal and oblique waves scatter at other frequencies, up to 984 cm⁻¹, and are left out of the lines, the total and the shares.", "The structure was relaxed with older ones, and in this build has forces of up to 0.02 eV/Å. The vibrations, the Born charges and the permittivity have the older ones too."]}, "run_times": {"this_property": ["r²SCAN DFPT Γ-point phonons, permittivity and Born charges with their ground state (41 atoms, 36 k-points, further k-points of its own for the field's response): 2.4 min on 16 vCPUs (AMD EPYC).", "r²SCAN DFPT Raman tensors and χ⁽²⁾ with their ground state (41 atoms, 12 k-points, further k-points of its own for the field's response): 11 min on 16 vCPUs (Intel Xeon).", "Together these used 3.6 vCPU-hours."]}}